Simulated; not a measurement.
{"formula": "HfZrSi2O8", "space_group": "I-4m2", "property": "elastic stiffness", "method": {"name": "r²SCAN, from the stresses under strains of about 1% with the atoms relaxed, at 0 K", "program": "dft", "known_error": "In our tests of r²SCAN on semiconductors and insulators without moments, the bulk modulus was typically 6% from the measured one (167 crystals), and the shear modulus 4%, mostly too high (57)."}, "notes": ["The constants are the independent ones, in Voigt's notation, with x along a and y in the plane of a and b.", "The first three moduli are a polycrystal's, as Hill's means of Reuss's and Voigt's bounds, and they give the sound speeds and the Debye temperature. The hydrostatic bulk modulus is a single crystal's, in the limit of zero pressure. The minimum conductivity is Cahill's estimate of what vibrations alone would carry in the same solid fully disordered, at high temperature, and isn't the crystal's.", "An elastically stable crystal can still have unstable vibrations.", "The values leave out spin–orbit coupling.", "The remaining notes are on the crystal's structure and ground state.", "The gap in r²SCAN is typically 20 to 30% too narrow, by our tests."], "values": {"bulk_modulus_GPa": 232, "shear_modulus_GPa": 110, "young_modulus_GPa": 286, "poisson_ratio": 0.29, "elastically_stable": true, "elastic_constants_GPa": {"C11": 432, "C12": 67.5, "C13": 155, "C33": 490, "C44": 113, "C66": 51.3}, "density_g_per_cm3": 5.78, "hydrostatic_bulk_modulus_GPa": 229, "bulk_modulus_bounds_GPa": [229, 235], "shear_modulus_bounds_GPa": [100, 121], "universal_anisotropy_index": 1.0, "bulk_over_shear_modulus": 2.1, "young_moduli_along_x_y_z_GPa": [382, 382, 394], "linear_compressibilities_along_x_y_z_per_TPa": [1.7, 1.7, 0.96], "longitudinal_sound_speed_km_per_s": 8.1, "transverse_sound_speed_km_per_s": 4.37, "mean_sound_speed_km_per_s": 4.88, "debye_temperature_K": 656, "minimum_lattice_thermal_conductivity_W_per_m_K": 1.9}, "structure": {"cell": {"a": 6.603, "c": 5.98}, "sites": [["Hf", "2a", 0, 0, 0], ["Zr", "2c", 0, 0.5, 0.25], ["Si", "2b", 0, 0, 0.5], ["Si", "2d", 0, 0.5, 0.75], ["O", "8i", 0.1836, 0, 0.6804], ["O", "8i", 0.315, 0, 0.0712]], "relaxed_in": "r²SCAN", "starting_structure": "a calculated one from the Alexandria database"}, "ground_state": {"method": "r²SCAN", "program": "dft", "energy_above_hull_meV_per_atom": 0, "magnetic_order": "none"}, "run_times": {"this_property": ["r²SCAN relaxation in a fixed cell for the elastic constants, 2 runs (12 atoms, 144 k-points, 5 steps): 18 to 20 s each on 16 vCPUs (AMD EPYC).", "r²SCAN relaxation in a fixed cell for the elastic constants, 2 runs (12 atoms, 144 k-points): 28 s (4 steps) and 28 s (3 steps) on 4 vCPUs (AMD EPYC).", "Together these used 14 vCPU-minutes."]}}